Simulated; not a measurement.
{"property": "core-level binding energies and their shifts (XPS)", "surface": "Si₀.₅Ge₀.₅(100)-(2×1), with one H on each dimer atom", "species": "What this step leaves on the surface.", "step": "Ligand exchange on a hydrogen-ended face, on Si₀.₅Ge₀.₅(100)-(2×1), with one H on each dimer atom: GaMe₃ binds at Si–H and loses Me as CH₄", "equation": "Si–H* + GaMe₃ → Si–GaMe₂* + CH₄", "notation": "A star marks what is bound to the surface. Me is methyl.", "molecules": ["GaMe₃, trimethylgallium (TMGa)", "CH₄, methane"], "structure_from": "r²SCAN+rVV10 in our DFT code relaxed it, after a search with a learned potential. In that functional the step's energy is -0.95 eV, where a negative one is downhill. That doesn't show that the step occurs, and the product may have lower forms.", "series": ["Core levels after a step on several surfaces: GaMe₃ binds at X–H and loses Me as CH₄, changing the surface", "Core levels after a step on Si₀.₅Ge₀.₅(100)-(2×1), with one H on each dimer atom: MMe₃ binds at Si–H and loses Me as CH₄, changing the central atom M"], "slab": "The slab was cut from the bulk crystal, with 7 atomic layers and an H-capped back. The lowest 2 layers and their H are held. Here its cell has 28 Si, 28 Ge, 29 H, Ga and 2 C in all, on 1.22 nm², which makes 0.82 of the added species per nm². The alloy is one random arrangement, with each layer half Ge and every dimer Si–Ge, whereas Ge gathers at a real face.", "definition": "A binding energy is the energy that takes one electron out of that atom's core shell, with the other electrons relaxed and the nuclei held, as in the main line of an X-ray photoelectron spectrum (XPS). It counts from the clean face's vacuum level, with the substrate's own lines held where they are on the clean face, as spectra are aligned in practice. A measured spectrum counts from the sample's Fermi level, and so lies several eV lower, so it's the distances between the lines here, the substrate's included, that compare with one. A shift is this line less the other, so that a positive one is a higher binding energy. Its initial-state part is the change in the depth of the shell's Kohn–Sham level without a hole, and its final-state part is the rest, which is negative where the hole is better screened. Satellites, multiplets and vibrations are left out.", "method": "Plane-wave PAW DFT in VASP 6.6.1, in r²SCAN, HSE06 and PBEsol, all on that one structure, with a cutoff of 450 eV, real-space projectors, Gaussian smearing of 0.05 eV, a shifted 2×2 mesh, and the Coulomb kernel cut off across the vacuum. The PAW files are Si_GW, Ge_d, H, Ga_d and C. Each energy is the difference of two self-consistent total energies, with and without the hole (ΔSCF). The hole is spherical and has no spin, and the rest of the core is frozen. The runs have no spin. The electron leaves the slab. Our own classical correction turns the thin slab, with a hole in every cell, into a thick solid with one hole. It treats the hole as a charge in a layered dielectric (after Komsa and Pasquarello, Phys. Rev. Lett. 110, 095505, 2013), whose permittivity is the slab's own answer to a field in r²SCAN. With a hole the bands' fillings are held, with few or no empty bands, so VASP's warnings of too few bands and of their order are expected. The energy is minimised until a step gains under 3 meV, or for at most 16 steps (twice, if those still gain over 30), in PBEsol from the ground state's orbitals, and then in each other functional from the last one's. That aims at the state which grows out of the ground state, though where the hole pulls an empty level down, electrons can drift into it. Ge's 3d shell is in the valence, so a hole in its 3p shell stands in for one in 3d. HSE06 took one point of that mesh, plus r²SCAN's change from there to the whole mesh. Charges are Bader's, from critic2, and count the hole's own. They're only a rough guide to a shift, since a hole makes its atom's basin swell, and the border between two atoms of one element moves easily. So a species' gain of Bader electrons overstates what the hole draws from the slab, most of all where its atom is bonded to the surface. A bond here is a distance within about 0.4 Å of the sum of two covalent radii.", "scale": "The calculation gives only differences, so each functional is made to match one measured line of each element, which no shift depends on: Ga 2p3/2 at 1116.4 eV from the Fermi level in gallium (as given by the X-Ray Data Booklet), with HSE06 made to match r²SCAN on GaMe3 gas instead; C 1s at 290.84 eV in CH4 gas (as given by Wang and Chong, 2025); Si 2p3/2 at 107.1 eV in SiH4 gas (our estimate from the 107.3 eV that Ozaki et al., 2016 give for Si 2p, which we take for the doublet's centre); Ge 3d5/2 at 36.85 eV in GeH4 gas (our estimate from the unresolved doublet's 36.9 eV in Perry and Jolly, 1973, on a later calibration). ", "known_errors": "Our lab check was on bare and ended faces of Si, Ge, diamond and SiC, small organic molecules on Si and Ge, and bare III–V faces. r²SCAN missed 31 measured shifts between two lines of one element in one sample by 0.12 eV on average, or 25% of their mean size (HSE06 by 0.12 eV and PBEsol by 0.14 eV), and by 0.6 at most, and had the right sign in 24 of the 25 of 0.2 eV or more. It missed 6 distances between lines of unlike elements by 0.17 eV on average, or 0.06% (HSE06 by 0.16 eV and PBEsol by 0.24 eV), and by 0.3 at most. In a change of those from one species or surface to another it missed by 0.23 eV, or 25% of the changes' mean size. That met our own marks. It had no case like this one, with such a species on this sort of substrate, so these values' errors may be larger. The scale of Ga is set in a metallic crystal, and carries over to other materials less well. On such scales r²SCAN's binding energies of gases were off from measurements by -0.1 to +0.1 eV for Sn, -1.2 to -0.3 eV for Ti, -1.1 to -0.3 eV for Cr, +0.3 to +0.4 eV for Fe and +0.2 to +0.9 eV for Co (at most 0.3%), and no other element was tested. A distance between such a line and another element's has that error too, and shifts between like compounds should be surer. On the molecules by which we chose the PAW files, r²SCAN's shifts differed on average from those of all-electron PySCF, whose whole core relaxes, by 0.04 eV for Ga (2%; 4 molecules; 0.29 eV in the final-state part alone), 0.05 eV for C (1%; 10 molecules; 0.03 eV in the final-state part alone), 0.18 eV for Si (7%; 6 molecules; 0.11 eV in the final-state part alone) and 0.04 eV for Ge (1%; 5 molecules; 0.10 eV in the final-state part alone). In tests on a few insulators and semiconductors, a line moved by 0.03 eV on average and 0.16 at most with the holes twice as far apart, at the same coverage (21 holes, in PBEsol); by 0.03 eV on average and 0.10 at most with a thicker slab (9 holes, in PBEsol); by 0.01 eV on average and 0.08 at most with a finer k-mesh (15 holes, in PBEsol); by 0.03 eV on average and 0.13 at most with a cutoff of 600 eV and exact projectors (9 holes, in r²SCAN). Between our thin slabs of one compound, the distance of the substrate's own lines from each other varies by up to about 0.4 eV (0.7 in SrTiO₃). No shift of a surface species from a free molecule was checked against measurements, and such a one also has the error of the face's vacuum level. The lines are for this coverage, and include the field of the species in the other cells. In three PBEsol tests outside metals, a quarter of the coverage moved a line by 0.14 to 0.37 eV, or 14 to 27% of the species' change to the vacuum level. A line also depends on its structure: bonds 0.02 Å shorter moved one molecule's Hf 4f by 0.22 eV.", "substrate": {"about": "Its own lines are of a hole on one atom near the clean slab's middle, which is only 4 Å under its outermost atoms, moved by their initial-state shifts to the mean of that element's atoms there.", "binding_energy_eV": {"Si 2p3/2": {"r²SCAN": 103.95, "HSE06": 104.0, "PBEsol": 104.08}, "Ge 3d5/2": {"r²SCAN": 33.63, "HSE06": 33.68, "PBEsol": 33.69}}, "standard_deviation_of_those_atoms'_levels_in_r²SCAN_eV": {"Si": 0.18, "Ge": 0.12}, "electronic_permittivity_in_the_slab's_middle_in_r²SCAN": 12.3, "change_of_the_vacuum_level_from_the_clean_face's_in_r²SCAN_eV": -0.23}, "lines": [{"line": "Ga 2p3/2", "atom": "Ga1", "which_is": "Ga in C2H6Ga, bonded to 2 C, and to Si of the surface", "atoms_like_it_with_itself": 1, "bond_lengths_ang": {"C": [1.96, 1.96], "surface Si": [2.4]}, "height_over_the_clean_face's_outermost_heavy_atom_ang": 2.2, "binding_energy_eV": {"r²SCAN": 1121.71, "HSE06": 1121.76, "PBEsol": 1121.58}, "shifts": [{"from": "free GaMe3's Ga bonded to 3 C", "eV": {"r²SCAN": -1.44, "HSE06": -1.4, "PBEsol": -1.5}, "initial-state_part_in_r²SCAN_eV": 0.81, "final-state_part_in_r²SCAN_eV": -2.25}], "in_r²SCAN": {"bader_charge_without_and_with_the_hole_e": [0.96, 0.86], "species'_gain_of_bader_electrons_with_the_hole": 0.75, "correction_for_the_hole's_images_already_included_eV": 2.67}}, {"line": "C 1s", "atom": "C2", "which_is": "C in C2H6Ga, bonded to 3 H and Ga", "atoms_like_it_with_itself": 2, "bond_lengths_ang": {"H": [1.09, 1.09, 1.09], "Ga": [1.96]}, "height_over_the_clean_face's_outermost_heavy_atom_ang": 3.4, "binding_energy_eV": {"r²SCAN": 288.54, "HSE06": 288.56, "PBEsol": 288.59}, "shifts": [{"from": "free GaMe3's C bonded to 3 H and Ga", "eV": {"r²SCAN": -1.04, "HSE06": -1.04, "PBEsol": -1.08}, "initial-state_part_in_r²SCAN_eV": 0.51, "final-state_part_in_r²SCAN_eV": -1.55}], "in_r²SCAN": {"bader_charge_without_and_with_the_hole_e": [-0.41, -1.24], "species'_gain_of_bader_electrons_with_the_hole": 0.36, "correction_for_the_hole's_images_already_included_eV": 3.01}}, {"line": "Si 2p3/2", "atom": "Si3", "which_is": "surface Si bonded to Si and 2 Ge, and to Ga of the species", "atoms_like_it_with_itself": 1, "bond_lengths_ang": {"Si": [2.36], "Ge": [2.41, 2.46], "species Ga": [2.4]}, "height_over_the_clean_face's_outermost_heavy_atom_ang": 0.0, "binding_energy_eV": {"r²SCAN": 103.76, "HSE06": 103.82, "PBEsol": 103.91}, "shifts": [{"from": "the substrate's own line", "eV": {"r²SCAN": -0.19, "HSE06": -0.18, "PBEsol": -0.17}, "initial-state_part_in_r²SCAN_eV": -0.25, "final-state_part_in_r²SCAN_eV": 0.06}], "in_r²SCAN": {"bader_charge_without_and_with_the_hole_e": [0.08, -0.89], "correction_for_the_hole's_images_already_included_eV": 2.4}}], "agreement_of_the_functionals": {"shifts_whose_sign_they_agree_on": 3, "shifts_whose_sign_they_disagree_on": 0, "their_mean_span": "0.06 eV, or 6% of the shifts' mean size"}, "clean_face's_top_atoms'_binding_energies_in_r²SCAN_eV": ["Si bonded to H and 3 Ge, 0.0 Å deep: 104.17", "Si bonded to H, Si and 2 Ge, 0.1 Å deep: 104.14", "Si bonded to H, 2 Si and Ge, 0.1 Å deep: 104.13", "Si bonded to Si and 3 Ge, 1.3 Å deep: 103.95"], "structure": {"about": "In Å, with z along the outward normal. The atoms with lines are numbered, and the rest of the species and the slab's nearest atoms follow.", "cell_ang": [[11.067, 0.0, 0.0], [0.0, 11.067, 0.0], [0.0, 0.0, 24.0]], "atoms": ["Ga1 0.00 0.00 0.00", "C2 -0.70 -1.33 1.25", "Si3 0.71 -0.70 -2.18", "C 0.09 1.90 0.46", "H 0.10 2.54 -0.42", "H 1.02 2.08 1.01", "H -0.74 2.19 1.11", "H -1.77 -1.47 1.05", "H -0.22 -2.30 1.13", "H -0.59 -1.01 2.29", "Si 1.64 1.01 -3.50", "Ge -1.10 -1.73 -3.40", "Ge 2.41 -2.48 -2.18", "H -2.52 -3.29 -0.76", "H 3.03 2.34 -0.80", "H -2.70 2.72 -0.77", "H 0.00 5.31 -0.83", "H 2.84 -2.83 -0.74"]}, "run_times": ["the ground state of a slab in VASP, in PBEsol and then r²SCAN, with its answer to a field (88 atoms): 1,098 s on 16 vCPUs (AMD EPYC).", "the ground state of a slab in VASP, in PBEsol and then r²SCAN and then HSE06 (88 atoms): 1,472 s on 16 vCPUs (AMD EPYC).", "a core hole of a slab in VASP, in PBEsol and then r²SCAN, 3 runs (88 atoms): 372 to 533 s each on 16 vCPUs (Intel Xeon).", "a core hole of a slab in VASP, in PBEsol and then r²SCAN and then HSE06, 3 runs (88 atoms): 614 to 1,033 s each on 16 vCPUs (AMD EPYC, Intel Xeon)."]}